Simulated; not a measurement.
{"film": "amorphous In–Ga–Zn oxide (In:Ga:Zn = 1:3:6)", "defect": "one added H", "method": "Plane-wave PAW DFT in VASP 6.6.1, with the potentials In_d, Ga_d_GW, Zn, O and H, at 450 eV, in a periodic amorphous cell of about 72 metal atoms, made self-consistent at the one k-point (¼, ¼, ¼). Each run begins with a rough one in PBEsol, which in a charged cell gives a BRMIX warning, as it starts from neutral atoms. Every run is a single point at a structure that r²SCAN relaxed in our DFT code, in a cell that a learned potential had quenched. A defect's structure is a minimum from a search about one site. It needn't be the lowest there, nor its charge the stable one. The cell has one defect for about 100 O, and a uniform background cancels any charge. Its O are matched to the perfect film's by the least movement, which also names any vacant site, and a distance from the defect is from the nearest of that site and its H. The O K edge is the absorption of X-rays by one O's 1s electron, in the dipole approximation, as the mean of three polarisations. The cell is made self-consistent, without spin, with a whole 1s electron or half of one taken from that O and from the cell, in the meta-GGA r²SCAN or LAK. With that density held, the empty levels are found at four special k-points. A line's energy is its level, plus the cost in total energy of the whole hole in the same functional, plus one constant for each method, which puts crystalline ZnO's highest peak at 537.6 eV, the median of seven published spectra, which span 1.1 eV. Lines are Gaussians, 1 eV wide at half height, and there are no vibrations or excitations of a second electron. Everything is for 528 to 548 eV. The edge is where the cross-section first reaches 0.25 Mb, the mean energy is weighted by it, and a peak is a maximum that stands out by 3% of the highest. An initial-state shift is the depth of r²SCAN's 1s level with no hole, less the mean in the perfect cell. For that, the levels of the half of the atoms that lie furthest from the defect are aligned with the perfect cell's. The O is the hydroxyl's, or at a vacancy the one within 4 Å whose level the vacancy changes most, up or down. It's compared with the O at the same site of the perfect film. A film's spectrum would be the mean over all its O. The initial-state shifts aren't corrected for the charged defect's periodic images or background. In, Ga and Zn count as bonded to O within 2.65, 2.35 and 2.5 Å, and to H within 2.45, 2.2 and 2.25, and H to O within 1.3.", "film's_making": "The film is modelled by 8 cubic, periodic and stoichiometric cells of 154 atoms, with no surface and no hydrogen of their own. A learned potential cooled each from a melt, at 10 K/ps from 1,900 to 700 K, at no pressure. r²SCAN relaxed the cells to zero pressure, though a cube keeps a shear stress of about 1 GPa, and aged them: it put a vacancy (neutral, and +2) or a proton at each O, or a hydride beside each metal atom, relaxed, undid that and relaxed again, and kept any form that was over 0.04 eV lower with no O–O or metal–metal bond. A wider search can still find lower ones. A sputtered or ALD film isn't made so, and its structure may differ.", "known_errors": "At three sites in r²SCAN with a whole hole, a 3×3×3 mesh in place of the four k-points changed the cross-section by 1% on average, and moved the edge and peaks by at most 0.1 eV, though a faint peak can come or go. No larger cell was tried, and no second code has repeated a spectrum.", "lab_check": "Six measured peaks of crystalline β-Ga₂O₃, In₂O₃ and Mg(OH)₂ were compared with our nearest ones. On the scale that we had fixed beforehand, from the highest peaks of ZnO and MgO, r²SCAN's with a whole hole were 1.0 eV off on average, or 30% of the peaks' spacing, which misses our bar of 15%. That matched different peaks of MgO, so after seeing the spectra we set the scale here on ZnO alone. On it the miss is 0.5 eV (15%) with a whole hole in either functional, which is no fresh test. Half a hole does as well on the oxides, but gives no separate first peak in the hydroxide. The heights weren't checked, and we found no measured spectrum of a film like these or of a defect.", "series": "O K edges: added H atoms in amorphous In–Ga–Zn oxide (In:Ga:Zn = 1:3:6)", "cell": {"name": "cell 6, site 73", "atoms_with_no_defect": "In7 Ga21 Zn42 O84", "side_Å": 12.43, "film's_density_g/cm³": 5.44}, "charge": "+1", "hydrogen_is": "a hydroxyl", "atoms_within_4_Å_of_the_defect_or_described_below,_by_their_numbers_in_this_cell,_xyz_in_Å": "H 154: 0.00 0.00 0.00; O 98: 0.97 -0.13 0.08; O 145: -1.79 -0.50 -0.73; Zn 47: 0.80 -0.93 -1.98; Ga 15: 1.46 -1.67 1.06; Ga 12: -2.41 0.37 0.79; Zn 42: 1.94 1.33 1.24; O 81: -1.72 2.05 0.59; O 100: 0.14 0.74 -2.66; O 72: 0.14 -2.58 -1.31; Ga 10: -1.67 -2.33 -1.15; O 127: 1.33 2.85 0.08; O 106: 0.23 -2.53 1.97; O 136: -2.19 -0.71 2.31; In 0: 1.17 2.49 -1.99; Zn 43: -0.28 3.12 1.33; O 73: 2.69 -0.52 2.05; In 3: -2.06 0.28 -2.78; O 140: 0.96 2.22 2.66; O 115: 2.73 -2.64 0.07; O 74: 2.55 -1.18 -2.63; Zn 57: -2.38 3.00 -1.07", "O": "atom 98", "is": "a hydroxyl's O", "neighbours_(and_how_many_O_each_metal_has)": "Ga at 1.89 Å (4 O), Zn at 2.10 Å (5 O), Zn at 2.21 Å (4 O); H at 0.977 Å", "from_the_defect_Å": 0.98, "in_the_perfect_film": "Ga at 1.81 Å (4 O), Zn at 1.92 Å (5 O), Zn at 1.94 Å (4 O)", "moved_from_there_Å": 0.14, "initial-state_shift_in_r²SCAN_eV": 1.48, "of_which_the_change_from_the_perfect_film_eV": 1.86, "absorption_in_the_perfect_film": {"cross-section_in_Mb_at_every_0.5_eV_from_528_eV": {"r²SCAN, whole hole": "0.00 0.00 0.00 0.00 0.00 0.01 0.04 0.11 0.22 0.32 0.46 0.64 0.83 0.99 1.08 0.93 0.88 1.01 1.08 0.95 0.74 0.58 0.51 0.49 0.46 0.40 0.40 0.45 0.45 0.45 0.46 0.44 0.41 0.38 0.35 0.35 0.36 0.36 0.37 0.38 0.40", "r²SCAN, half a hole": "0.00 0.00 0.00 0.00 0.01 0.03 0.08 0.15 0.21 0.28 0.39 0.51 0.64 0.87 1.03 1.00 1.04 1.16 1.23 1.16 0.97 0.81 0.71 0.67 0.56 0.50 0.55 0.60 0.62 0.61 0.56 0.52 0.49 0.44 0.41 0.42 0.42 0.42 0.43 0.44 0.46", "LAK, whole hole": "0.00 0.00 0.00 0.00 0.00 0.01 0.04 0.12 0.23 0.33 0.46 0.66 0.86 1.02 1.05 0.87 0.86 0.97 1.01 0.90 0.70 0.56 0.50 0.47 0.45 0.38 0.38 0.43 0.44 0.43 0.44 0.43 0.40 0.38 0.36 0.35 0.35 0.35 0.36 0.38 0.39"}, "peaks_in_eV_(and_Mb)": {"r²SCAN, whole hole": "534.9 (1.09), 536.9 (1.08), 542.9 (0.46)", "r²SCAN, half a hole": "537.0 (1.23), 542.1 (0.62)", "LAK, whole hole": "534.8 (1.07), 536.9 (1.01), 542.9 (0.44)"}, "edge_eV": {"r²SCAN, whole hole": 532.15, "r²SCAN, half a hole": 532.29, "LAK, whole hole": 532.12}, "mean_energy_eV": {"r²SCAN, whole hole": 538.73, "r²SCAN, half a hole": 539.07, "LAK, whole hole": 538.69}}, "absorption_with_the_defect": {"cross-section_in_Mb_at_every_0.5_eV_from_528_eV": {"r²SCAN, whole hole": "0.00 0.00 0.00 0.00 0.00 0.00 0.00 0.00 0.00 0.00 0.02 0.08 0.19 0.34 0.55 0.84 1.18 1.41 1.56 1.59 1.47 1.32 1.15 0.91 0.64 0.51 0.51 0.50 0.44 0.40 0.39 0.42 0.42 0.40 0.40 0.40 0.38 0.34 0.32 0.31 0.32", "r²SCAN, half a hole": "0.00 0.00 0.00 0.00 0.00 0.00 0.00 0.00 0.00 0.01 0.03 0.09 0.16 0.23 0.34 0.49 0.68 0.92 1.18 1.24 1.39 1.60 1.65 1.46 1.11 0.85 0.81 0.78 0.66 0.56 0.56 0.58 0.58 0.57 0.53 0.49 0.45 0.41 0.38 0.36 0.37", "LAK, whole hole": "0.00 0.00 0.00 0.00 0.00 0.00 0.00 0.00 0.00 0.00 0.03 0.08 0.18 0.34 0.55 0.83 1.17 1.42 1.57 1.57 1.40 1.25 1.11 0.92 0.66 0.50 0.47 0.48 0.44 0.40 0.37 0.39 0.40 0.39 0.38 0.39 0.39 0.36 0.33 0.32 0.32"}, "peaks_in_eV_(and_Mb)": {"r²SCAN, whole hole": "537.3 (1.60)", "r²SCAN, half a hole": "538.8 (1.66)", "LAK, whole hole": "537.2 (1.60)"}, "edge_eV": {"r²SCAN, whole hole": 534.21, "r²SCAN, half a hole": 534.62, "LAK, whole hole": 534.23}, "mean_energy_eV": {"r²SCAN, whole hole": 539.45, "r²SCAN, half a hole": 540.2, "LAK, whole hole": 539.44}}, "change_from_the_perfect_film_eV": {"edge": {"r²SCAN, whole hole": 2.06, "r²SCAN, half a hole": 2.33, "LAK, whole hole": 2.1}, "mean energy": {"r²SCAN, whole hole": 0.72, "r²SCAN, half a hole": 1.13, "LAK, whole hole": 0.76}}, "run_times": ["r²SCAN ground state, with core levels and field gradients, in VASP, 2 runs (154 to 155 atoms): 434 to 530 s each on 16 vCPUs (AMD EPYC, Intel Xeon).", "r²SCAN single point with a core hole, and its absorption at that density, in VASP, 2 runs (154 to 155 atoms): 1,740 to 1,922 s each on 16 vCPUs (AMD EPYC).", "r²SCAN single point with half a core hole, and its absorption at that density, in VASP, 2 runs (154 to 155 atoms): 1,261 to 1,812 s each on 16 vCPUs (AMD EPYC).", "LAK single point with a core hole, and its absorption at that density, in VASP, 2 runs (154 to 155 atoms): 1,171 to 1,723 s each on 16 vCPUs (AMD EPYC, Intel Xeon).", "LAK ground state, with core levels and field gradients, in VASP, 2 runs (154 to 155 atoms): 485 to 616 s each on 16 vCPUs (AMD EPYC, Intel Xeon)."]}